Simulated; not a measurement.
{"material": "amorphous As₄₃Te₃₂Se₂₅", "nominal_atomic_percent": {"As": 43.0, "Se": 25.0, "Te": 32.0}, "how_its_cells_were_made": "A learned potential (a NEP) cooled 6 melts of about 99 atoms (starting temperature 1200 K) at 0.7 K/ps, under 0.3 GPa, and another, PET-MAD, annealed them. VASP, in r²SCAN+rVV10 without spin, then relaxed each glass's atoms and volume at 0 K. The melts were cooled under a load, which was chosen to bring six trial glasses near their measured densities. So fast a quench leaves more disorder than a real glass has, and the composition may really crystallise or unmix.", "cell": "Number 3 of 6. One cell's values scatter about the glass's.", "atoms_in_the_cell": {"As": 44, "Se": 25, "Te": 32}, "structure": {"method": "A learned potential's quench, last relaxed in r²SCAN+rVV10 by our DFT code.", "cubic_cell_side_angstrom": 14.598, "positions_angstrom": {"As": [[2.47, 5.0, 9.64], [10.66, 2.75, 6.36], [5.66, 2.91, 2.3], [1.61, 13.23, 2.34], [4.56, 13.46, 10.13], [2.57, 9.34, 3.25], [0.26, 11.96, 0.61], [2.37, 5.7, 12.06], [8.89, 9.24, 5.59], [6.75, 9.49, 13.39], [5.3, 12.73, 12.42], [0.91, 8.67, 9.76], [10.06, 7.84, 11.51], [11.6, 4.8, 0.35], [13.71, 14.36, 9.42], [4.36, 2.41, 7.67], [10.12, 8.44, 0.53], [12.58, 2.55, 12.6], [2.53, 11.06, 0.19], [3.14, 13.1, 13.57], [1.45, 11.61, 6.1], [9.34, 1.18, 3.47], [10.77, 6.06, 5.61], [7.5, 12.49, 4.82], [12.68, 2.77, 4.86], [4.32, 6.88, 0.38], [4.62, 2.56, 13.04], [6.08, 4.48, 5.54], [8.77, 1.54, 12.05], [0.13, 12.3, 4.1], [3.61, 8.53, 7.43], [10.53, 11.05, 6.12], [10.54, 8.03, 4.1], [13.12, 9.71, 12.26], [8.2, 14.07, 10.84], [11.23, 8.26, 8.82], [9.96, 0.15, 9.14], [2.72, 7.25, 4.61], [11.7, 12.85, 3.8], [0.41, 0.43, 6.07], [3.74, 4.49, 6.41], [11.44, 2.37, 2.73], [1.68, 12.78, 11.66], [13.26, 2.17, 8.96]], "Se": [[2.58, 3.78, 13.49], [10.94, 4.35, 12.66], [11.68, 13.57, 10.41], [9.11, 6.92, 13.6], [13.69, 10.26, 9.95], [5.31, 9.07, 0.7], [13.18, 13.83, 7.13], [13.68, 3.65, 14.52], [10.19, 0.31, 13.57], [5.92, 12.62, 6.68], [9.92, 0.59, 5.75], [3.93, 3.15, 9.97], [7.48, 10.26, 3.92], [2.36, 13.76, 6.76], [14.3, 3.11, 10.96], [11.61, 10.84, 2.71], [10.24, 2.33, 10.22], [10.64, 10.04, 12.24], [9.69, 13.55, 2.6], [2.67, 0.25, 10.8], [5.28, 10.45, 11.75], [12.91, 5.17, 4.74], [6.27, 0.6, 9.91], [0.68, 2.33, 7.59], [3.44, 10.76, 5.01]], "Te": [[6.89, 10.74, 8.13], [0.62, 1.03, 2.1], [5.84, 13.32, 2.93], [5.74, 1.16, 4.28], [7.97, 2.69, 0.94], [7.83, 14.43, 14.48], [4.29, 1.28, 0.74], [12.35, 9.15, 6.59], [7.83, 11.4, 0.21], [13.03, 6.42, 9.27], [6.91, 3.02, 7.56], [2.85, 10.38, 9.15], [1.11, 7.66, 7.29], [7.73, 8.09, 10.15], [13.06, 7.03, 12.1], [12.61, 0.14, 1.85], [1.88, 9.32, 12.95], [9.51, 11.49, 8.54], [14.53, 9.83, 3.3], [8.81, 7.07, 2.37], [2.88, 3.21, 4.22], [9.2, 6.6, 8.24], [4.53, 6.46, 8.91], [1.69, 7.41, 0.39], [1.48, 5.45, 3.15], [6.74, 7.01, 5.93], [5.15, 6.97, 3.64], [14.26, 13.54, 13.14], [9.22, 4.2, 4.62], [12.6, 7.32, 0.63], [4.81, 6.65, 12.33], [6.49, 4.39, 13.71]]}}, "density": {"method": "The volume that VASP's r²SCAN+rVV10 gave after the learned potential's quench.", "known_error": "It was about 4% under the measured density in 32 chalcogenide glasses and films.", "g_per_cm3": 4.99}, "thermal_conductivity": {"method": "Calculated by the harmonic theory of Allen and Feldman, in r²SCAN+rVV10 without spin, by our plane-wave PAW DFT code. That relaxed the cell's atoms again at its volume, to 0.003 eV/Å, and found its force constants by perturbation theory, at 300 eV and Γ. They were interpolated to 4×4×4 wavevectors, with the long-ranged forces of the Born charges. A mode's diffusivity sums its couplings to the others by the heat flux, and we gave that sum's delta function a Gaussian's standard deviation of 0.34 meV, which is four spacings of the lower half of the modes. The modes have Bose–Einstein statistics, and the structure is frozen at every temperature. Anharmonicity, the long free paths of sound waves, any electrons' heat and a film's interfaces are left out.", "known_error": "It usually reads low, and it failed its check on changes. For about 35 chalcogenide glasses and films at room temperature, it gave a median of about 0.75 of the measured value, and 0.6 to 1.15 for eight in ten. Most bulk selenides read about 0.7, as did Ge₂Sb₂Te₅, the best-measured film, while one laboratory's films and two Te-rich glasses mostly read high. It followed the changes among bulk Ge–Ga–Se glasses, but among like tellurides it did worse than assuming none. Other temperatures are unchecked, and many such glasses soften or crystallise below 600 K.", "at_300_k_w_per_m_k": 0.132, "along_x_y_and_z_at_300_k_w_per_m_k": [0.116, 0.13, 0.15], "by_temperature_w_per_m_k": {"100 K": 0.122, "150 K": 0.128, "200 K": 0.13, "250 K": 0.131, "300 K": 0.132, "400 K": 0.133, "500 K": 0.133, "600 K": 0.133}}, "dielectric_response": {"method": "Perturbation theory in r²SCAN+rVV10 by our DFT code, on one shifted k-point, with the ions' part from the harmonic modes at Γ. One soft mode can dominate that part in a cell.", "known_error": "These weren't checked against measurements, and defect levels in a quenched cell's gap can inflate them. In 99 chalcogenide cells the electronic constant was a median 6% above that of a method in VASP, and the static one 9%. In this cell, the program warned that the k-points may be too few for this response.", "electronic_dielectric_constant": 13.0, "static_dielectric_constant": 21.3, "mean_born_charges_e": {"As": 1.15, "Se": -1.3, "Te": -0.57}}, "run_times": ["r²SCAN+rVV10 relaxation, perturbation theory with a field and Allen–Feldman sums in our DFT code (101 atoms): 1,135 s on 16 vCPUs (AMD EPYC)."]}